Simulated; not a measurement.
{"title": "Electromigration: the electrons' wind on Ti as it jumps into a vacancy of TiSi2", "method": "Plane-wave PAW DFT, at 570 eV with a Fermi–Dirac smearing of 0.1 eV and no spin–orbit coupling, in a cell of 96 sites at the cold lattice. r²SCAN relaxed this named jump's ends, from shaken starts, and its path, by a nudged elastic band of five images that also tried three routes to the side, and searched its start and top for lower electronic states. Other routes through the crystal weren't searched here. On a spline through that band, and with no further relaxation, 13 images (half of them by symmetry) gave self-consistent Hamiltonians on 4×4×4 k-points, which the program projected on s, p and d orbitals on 2×2×2. The highest energy is that of a parabola through the top three. The wind is from our own script, and not from that program. It sets each Hamiltonian into the infinite crystal, solves for the scattered waves at the Fermi level (broadened by 0.06 eV) to all orders, fills them as a current would with one relaxation time for all, and sums their work on the atom and its yielding neighbours. Between images it interpolates the Hamiltonians by a cubic, and takes more points of that wherever the force peaks. PBEsol, RPBE and LAK take the same path, scaled to each one's own volume of the crystal, and start from the same spin state. This is a jump in the bulk, whereas atoms in a thin line mostly move along its boundaries and faces. LAK's energies aren't given.", "our tests": "From cells of 64 sites to ones of 108 or 125, r²SCAN's K changed by 1 to 11% for the own atoms of Al, Cu and Mo, by 9 µΩ·cm (over half of a value near zero) for Rh's, and by 40% for Ni in NiAl. From about 100 sites to twice as many, it changed by 7% for that jump and by 4% for one of Al in CuAl2. Twice as many images changed it by 2% or less for Mn in Cu and Nb in Al3Nb, by 3 and 12 µΩ·cm (17% and nearly all, of values near zero) for Ir in IrAl and Rh in RhSi, and by 6 to 48% for Co in Cu, Rh, Ir, W and Co2Si, whose electronic state seems to switch on the way. A band of 11 images changed it by at most 5% in five crooked jumps, and twice the broadening raised Mo's by 11%. On unrelaxed jumps in PBEsol, a rough second route through the program's own linear response gave the force at the top within about 15% in Cu and Al and 35% in Mo. The single relaxation time is untested, and matters most where electrons and holes nearly cancel.", "lab check": "This method missed its lab check. Against 14 firmly measured effective charges times resistivities, nearly all in noble or simple metals, the main method had the wrong sign in 1 (sodium, whose cold cell distorted), and erred by a factor of 1.7 on average, with a wrong sign counted as tenfold. Against 14 less certain ones it had the wrong sign in 4, and the factor was 3.3. In transition metals its sign was wrong in 3 of 4. Most measurements include the direct force, and laboratories differ severalfold. We found none for Ru, Mo, Rh, Ir, W or a compound.", "host": {"formula": "TiSi2", "structure": "C54", "space group": "Fddd (70)", "a, b and c in r²SCAN, Å": [4.779, 8.229, 8.523]}, "jump": {"sites": "from the Ti site to another", "length, Å": 3.19, "in units of a, b and c": [0.25, 0.25, -0.25], "its path, in r²SCAN": "With its copies this jump leads through the whole crystal."}, "result": {"about": "K is the current's work over the whole jump, divided by the jump's length, the charge e and the current density. It's negative where the atom is pushed along the electrons' flow, towards the anode, and K over the metal's resistivity is the wind's part of this jump's effective charge Z*. The field's direct force isn't in it. An element's measured Z* combines all the jumps that carry it through the crystal, and a solute's also has the flow of vacancies around it.", "the wind's coefficient K, in µΩ·cm, for a current along the jump": {"r²SCAN": -396, "PBEsol": -391, "RPBE": -400, "LAK": -397}, "K with the Fermi level 0.05 eV lower and higher, in r²SCAN": [-354, -439], "direction": "As calculated, with the current along the jump, the wind pushes it along the electrons' flow in each method, and their range is 2% of their mean. K's real sign may be the opposite, since this method often had the wrong sign against the few, uncertain measurements in transition metals.", "K for other currents, over the jump's length in their direction, in r²SCAN": {"along b": -441, "along c": -446}, "the size of its mean force at 10 MA/cm², in r²SCAN, eV/µm": 0.4, "the highest energy over the start, with no current, eV": {"r²SCAN": 3.84, "PBEsol": 3.85, "RPBE": 3.57}, "rates": {"about": "The common logarithm of (kT/h) exp(−E/kT), per second, for this jump once the vacancy is there, with the highest energy as E. The prefactor is assumed, so it may be a power of ten or two off. In our tests, larger cells changed such barriers by up to 7%, or by up to about 2.5 powers of ten at 105 °C.", "105 °C": {"r²SCAN": -38.3, "PBEsol": -38.4, "RPBE": -34.7}, "400 °C": {"r²SCAN": -15.6, "PBEsol": -15.7, "RPBE": -13.6}}}, "along the path, in r²SCAN": {"the atom's progress along the jump at each image, Å": [-0.04, 0.11, 0.32, 0.61, 0.94, 1.27, 1.6, 1.92, 2.26, 2.59, 2.88, 3.08, 3.23], "energy at each image, eV": [0.0, 0.21, 0.78, 1.74, 2.84, 3.6, 3.84, 3.6, 2.84, 1.74, 0.78, 0.21, 0.0], "K in each stretch between images, µΩ·cm": [67, -65, -249, -451, -633, -606, -608, -632, -450, -249, -65, 66], "its nearest atoms in r²SCAN, Å": {"at the start": ["1 Si at 2.52", "2 Si at 2.55", "1 Si at 2.56", "3 Si at 2.72", "2 Si at 2.74", "1 Si at 2.76"], "at the top": ["2 Si at 2.40", "2 Si at 2.46"]}, "the whole defect's resistivity, µΩ·cm per at.%": {"by our script, with Ziman's formula, along the jump": {"at the start": 34.4, "at the middle image": 50.2}, "at the start, as a mean over directions": {"by that formula": 34.3, "by the program's own solver, in r²SCAN": 33.1}}}, "series": ["The electrons' wind on the host atoms in conductors for wiring"], "structures, in r²SCAN": {"crystal": {"primitive vectors, Å": [[2.3894, 4.1146, 0.0], [-2.3894, 4.1146, 0.0], [2.3894, 0.0, 4.2614]], "atoms, Å": ["Ti 1.1947 6.172 2.1307", "Ti 0 4.1146 0", "Si 1.1947 0.7206 2.1307", "Si 1.1947 3.394 2.1307", "Si 0 1.3367 0", "Si 0 6.8926 0"], "supercell, in primitive vectors": [[0, 2, 2], [-2, 0, 2], [1, -3, 0]]}, "the jump's two sites, Å": [[1.1947, 6.172, 2.1307], [2.3894, 8.2293, -0.0]], "the atom and its nearest at the start, from its first site": ["Ti -0.004 -0.033 0.022", "Si -1.198 -0.704 2.143", "Si 1.209 0.738 2.128", "Si -1.182 0.715 -2.115", "Si 1.196 -0.734 -2.131", "Si 2.388 -1.317 -0.004", "Si -2.385 -1.341 -0.003", "Si 2.3 1.41 -0.077", "Si 0.091 2.704 -0.076", "Si -2.38 1.339 0.005", "Si 0.003 -2.788 -0.002", "Ti 1.19 -2.058 2.131", "Ti -1.193 -2.065 -2.135", "Ti -1.183 2.066 2.121", "Si -1.199 -3.407 2.117", "Si 1.195 -3.375 -2.131", "Si 1.183 3.379 2.129", "Si 3.577 -0.717 2.127", "Si -3.566 -0.716 -2.132", "Si -3.583 0.721 2.13"], "the atom and its nearest at the top, from its first site": ["Ti 0.598 1.029 -1.065", "Si 2.665 1.447 0.069", "Si -1.47 0.61 -2.199", "Si 1.227 -1.04 -2.244", "Si -0.031 3.097 0.113", "Si 2.379 -1.211 -0.035", "Si -1.184 3.268 -2.096", "Si 0.048 1.356 -4.14", "Si 1.147 0.701 2.01", "Si 3.563 0.628 -2.125", "Si -2.369 1.429 -0.006", "Ti 2.382 4.131 0.03", "Ti -1.187 -2.073 -2.161", "Ti 2.359 -0.017 -4.248", "Ti -1.164 2.074 2.117", "Si 2.292 2.713 -4.174", "Si -1.097 -0.655 2.043", "Si 3.585 3.422 -2.113", "Si -2.39 -1.364 -0.018", "Si 1.211 4.879 -2.145", "Si -0.017 -2.822 0.015"]}, "run_times": ["r²SCAN relaxation of the perfect crystal (6 atoms): 26 s on 8 vCPUs (AMD EPYC).", "r²SCAN relaxations and nudged elastic band in the DFT code (95 atoms): 1,889 s on 16 vCPUs (AMD EPYC).", "r²SCAN single points along a jump, with their models in local orbitals, in the DFT code (95 atoms): 3,757 s on 16 vCPUs (Intel Xeon).", "PBEsol stresses of the perfect crystal, for its volume, in the DFT code (6 atoms): 46 s on 8 vCPUs (AMD EPYC).", "PBEsol single points along a jump, with their models in local orbitals, in the DFT code (95 atoms): 3,780 s on 16 vCPUs (Intel Xeon).", "RPBE stresses of the perfect crystal, for its volume, in the DFT code (6 atoms): 32 s on 8 vCPUs (AMD EPYC).", "RPBE single points along a jump, with their models in local orbitals, in the DFT code (95 atoms): 11,120 s on 16 vCPUs (Intel Xeon).", "LAK stresses of the perfect crystal, for its volume, in the DFT code (6 atoms): 49 s on 8 vCPUs (AMD EPYC).", "LAK single points along a jump, with their models in local orbitals, in the DFT code (95 atoms): 4,524 s on 16 vCPUs (Intel Xeon).", "r²SCAN residual resistivity in the DFT code (95 atoms): 145 s on 16 vCPUs (AMD EPYC)."]}